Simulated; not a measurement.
{"formula": "Cu2ZnSnS4", "space_group": "I-42m", "property": "vacancy", "of": {"defect": "Zn vacancy", "charge": 0}, "method": {"name": "r²SCAN supercell, relaxed in a fixed cell", "program": "dft", "known_error": "In 25 pure metals the vacancy's energy was 0.3 eV from the measured one on average and up to 1.1 eV off, and five vacancies other than O's in compounds with a gap were 0.2 to 1.1 eV too low; no alloy or metallic compound was checked, and of magnetic compounds only two oxides, whose O vacancies were 0.3 and 0.9 eV too high."}, "notes": ["It is in a supercell of 64 atoms that repeats every 10.8 Å.", "In the compound the chemical potential of Zn is at most its element's, and wherever it is lower, the vacancy costs less by as much.", "This functional tends to spread holes that may really be localised, with a distortion and a deep level, and no starting structure was made to localise a single one.", "Only the neutral defect was calculated, though in a crystal with a gap a charged one may cost less.", "The values leave out spin–orbit coupling.", "The remaining notes are on the crystal's structure and ground state.", "r²SCAN puts Cu's and Ag's filled d levels too high, so such a compound's gap is typically 0.6 to 1.1 eV too narrow, and can close."], "caution": "Some of these results are doubtful; see the notes after them.", "values": {"formation_energy_with_its_atom_put_in_its_element_eV": 2.15, "the_same_with_no_atom_moved_eV": 2.47, "element_as": "hcp Zn (space group P6_3/mmc)", "change_of_net_moment_muB": 0.0}, "structure": {"cell": {"a": 5.404, "c": 10.855}, "sites": [["Cu", "4d", 0, 0.5, 0.25], ["Zn", "2a", 0, 0, 0], ["Sn", "2b", 0, 0, 0.5], ["S", "8i", 0.2424, 0.2424, 0.1328]], "relaxed_in": "r²SCAN", "starting_structure": "a calculated one from the Materials Project"}, "ground_state": {"method": "r²SCAN", "program": "dft", "energy_above_hull_meV_per_atom": 5, "magnetic_order": "none"}, "notes_on_the_results": {"notes": ["Relaxing moves the nearest atoms: 4 S by 0.07 Å inwards.", "The crystal's gap in r²SCAN is 0.33 eV, and the vacancy leaves 2.0 holes in the valence band or near it. Electrons or holes crowd the band of so small a cell, and an estimate of that, 0.13 eV, has been taken off the energy. Even so, the vacancy's energy can lie 0.5 eV from a lone one's.", "A learned potential (PET-OMat) gave DFT its first guess, and found no other low minimum by pushing the atoms around this vacancy. Two further starting structures for DFT had a new bond between two of the vacancy's anions. Those gave no clearly lower form."]}, "run_times": {"this_property": ["The learned potential PET-OMat, relaxations of a supercell with a vacancy (63 atoms, 1 defect position): 31 s on 16 vCPUs (AMD EPYC).", "r²SCAN relaxation in a fixed cell, 4 runs (16 k-points): from 33 s (64 atoms, 5 steps) to 1.8 min (63 atoms, 9 steps) on 16 vCPUs (AMD EPYC), summing to 4.2 min.", "r²SCAN single point, 8 runs (63 atoms): from 29 s (16 k-points) to 84 s (16 k-points, spin-polarised) on 16 vCPUs (AMD EPYC), summing to 8.0 min.", "r²SCAN single point (8 atoms, 128 k-points): 11 s on 4 vCPUs (AMD EPYC).", "Together these used 3.4 vCPU-hours.", "Its runs, timed or not, include those on the perfect crystal, but not any shared ones behind its element's energy."]}}